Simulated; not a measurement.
{"formula": "CaMgSi", "space_group": "Pnma", "property": "dielectric response", "method": {"name": "r²SCAN perturbation theory, at 0 K", "program": "dft", "known_error": "In our tests against measurements, in r²SCAN, electronic permittivities were typically 5% off (81 crystals)."}, "caution": "Some of these results are doubtful; see the notes after them.", "values": {"static_permittivity": null, "electronic_permittivity": null, "ionic_permittivity": null, "refractive_index": null, "principal_refractive_indices": null, "birefringence": null, "reflectance_below_the_gap": null, "electronic_polarisability_Å3_per_formula_unit": null, "static_permittivity_tensor": null, "electronic_permittivity_tensor": null, "born_charges_e": null, "infrared_active_frequencies_cm-1": null, "permittivity_that_each_adds": null, "other_optical_frequencies_cm-1": null, "highest_polar_longitudinal_frequency_cm-1": null}, "structure": {"cell": {"a": 7.473, "b": 4.426, "c": 8.272}, "sites": [["Ca", "4c", 0.0189, 0.25, 0.1811], ["Mg", "4c", 0.1435, 0.25, 0.5639], ["Si", "4c", 0.271, 0.25, 0.8861]], "relaxed_in": "r²SCAN", "starting_structure": "a measured one from the Crystallography Open Database"}, "ground_state": {"method": "r²SCAN", "program": "dft", "energy_above_hull_meV_per_atom": 0, "magnetic_order": "none"}, "notes_on_the_results": {"notes": ["The k-mesh may be coarse for the vibrations. It wasn't refined further, since a small error in their forces would change the static permittivity by under 4%.", "The numbers that follow are only as calculated, and are too unsure to count as results. In r²SCAN the least direct gap is only 0.18 eV, which is too small for us to rely on the response to a field.", "Electronic permittivity ε∞, with the ions held: 14.88 along a, 15.80 along b and 16.65 along c, with a mean of 15.78. Well below the gap and above the vibrations, the mean gives a refractive index of 3.972, and the birefringence is 0.223. The least direct gap is only 0.18 eV in r²SCAN, whose gaps are usually too narrow, so the electronic permittivity and the figures that follow from it may be too large. In our tests r²SCAN's ε∞ was 7% above measurement in GaAs, but 29% in Cu₂O, whose band edge has d states.", "Born charges in e, as means over directions: Ca +2.32, Mg +1.60 (principal values +1.44, +1.54 and +1.82), Si −3.92.", "Static permittivity, with the ions free and the cell held: 26.5 along a, 25.8 along b and 29.0 along c, with a mean of 27.1. Of the 11.3 that the ions add to the mean permittivity, 2.71 comes from the vibration at 189 cm⁻¹ (kinetic energy 51% Ca and 42% Si), 2.65 from that at 224 cm⁻¹ (46% Si and 44% Mg) and 1.85 from that at 189 cm⁻¹ (57% Ca, 25% Si and 18% Mg). The lowest vibration that adds 0.1 or more is at 134 cm⁻¹ (85% Ca and 13% Mg), and adds 0.11. The polar vibrations' mean frequency, weighted by what each adds and taken over inverse squares, is 211 cm⁻¹.", "Optical vibrations at Γ, without the longitudinal shift, run from 126 to 300 cm⁻¹, and number 33. The lowest optical vibration's kinetic energy is 60% Ca, 26% Si and 14% Mg, and the highest one's 46% Mg and 46% Si. With the field that a long polar wave brings, the highest frequency in any direction is 334 cm⁻¹, and that vibration's kinetic energy is 60% Si and 37% Mg.", "The remaining notes are on the crystal's structure and ground state.", "Learned potentials relaxed some other structures of this formula and put them higher, and DFT didn't calculate them, so one may still be lower.", "In r²SCAN, a gap as narrow as this crystal's is often half the real one, or less."]}, "run_times": {"this_property": ["r²SCAN DFPT Γ-point phonons, permittivity and Born charges with their ground state (12 atoms, 144 k-points, further k-points of its own for the field's response): 86 s on 16 vCPUs (AMD EPYC)."]}}